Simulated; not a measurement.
{"formula": "Rb2SiAs2", "space_group": "Ibam", "property": "surface energy and band edges", "of": {"face": "(0 1 0)", "termination": "Rb, with As at 0.67 Å beneath it as cut"}, "method": {"name": "r²SCAN+rVV10 on a slab, with HSE06 for the band edges that are marked so", "program": "dft", "known_error": "In our tests on ten faces, ionisation energies were on average 0.4 eV off in HSE06 and 0.8 in r²SCAN, and up to 1.1 and 1.7 too low (MgO), and seven faces' affinities 0.3 and 0.4 eV off on average, and up to 0.9 and 1.2; the surface energy is untested."}, "notes": ["The cut breaks 8.7 Rb–As (3.55 Å) bonds per nm², for the two new faces together.", "The slab is bare and stoichiometric. A learned potential (PET-OMat) chose its cut and starting positions, from which r²SCAN+rVV10 relaxed it, with its middle held. A reconstruction may have been missed.", "The remaining notes are on the crystal's structure and ground state.", "The gap in r²SCAN+rVV10 is typically 20 to 30% too narrow, by our tests."], "structure": {"cell": {"a": 7.221, "b": 13.758, "c": 6.374}, "sites": [["Rb", "8j", 0.1618, 0.3549, 0], ["Si", "4a", 0, 0, 0.25], ["As", "8j", 0.162, 0.0966, 0]], "relaxed_in": "r²SCAN+rVV10", "starting_structure": "a calculated one from the Materials Project", "slab": {"atoms": 30, "thickness_A": 20.6, "surface_cell": {"a": 6.37, "b": 7.22, "gamma": 90.0}}}, "values": {"surface_energy_J_per_m2": 0.25, "ionisation_energy_eV": 2.37, "electron_affinity_eV": 1.05, "ionisation_energy_hse06_eV": 2.57, "electron_affinity_hse06_eV": 0.86, "gap_at_face_eV": 1.31, "tensile_surface_stress_averaged_over_directions_N_per_m": 0.2, "outer_atoms_move_out_from_slab_middle_A": {"Rb": 0.03}}, "ground_state": {"method": "r²SCAN+rVV10", "program": "dft", "energy_above_hull_meV_per_atom": 0, "magnetic_order": "none"}, "run_times": {"this_property": ["The learned potential PET-OMat, first guess at the structure, which DFT may not use (10 atoms): 7 s on 4 vCPUs (AMD EPYC).", "The learned potential PET-OMat, screening and relaxations of candidate slabs, 3 runs (at most 128 atoms): from 44 s (1 face) to 2.2 min (13 faces) on 16 vCPUs, summing to 4.1 min.", "r²SCAN+rVV10 relaxation in a fixed cell, 2 runs (20 atoms, 9 k-points, cell with vacuum, 4 steps): 37 to 51 s each on 4 vCPUs (Intel Xeon).", "r²SCAN+rVV10 relaxation in a fixed cell, 4 runs (9 k-points, cell with vacuum): from 17 s (30 atoms, 2 steps) to 29 s (30 atoms, 4 steps) on 16 vCPUs, summing to 90 s.", "r²SCAN+rVV10 single point, 8 runs: from 11 s (10 atoms, 4×4×4 k-mesh) to 34 s (20 atoms, 12 k-points, cell with vacuum) on 4 vCPUs, summing to 2.8 min.", "r²SCAN+rVV10 single point, 4 runs (cell with vacuum): from 15 s (30 atoms, 12 k-points) to 24 s (30 atoms, 8 k-points) on 16 vCPUs, summing to 80 s.", "r²SCAN+rVV10 single point with band energies, 3 runs (cell with vacuum): from 16 s (30 atoms, 16 k-points, bands at 13 k-points) to 86 s (50 atoms, 8 k-points, bands at 15 k-points) on 16 vCPUs, summing to 2.4 min.", "r²SCAN+rVV10 single point with band energies, 2 runs (10 atoms, bands at 1 k-point): 11 s (32 k-points) and 13 s (48 k-points) on 4 vCPUs (Intel Xeon).", "HSE06 single point with band energies (10 atoms, 48 k-points, bands at 1 k-point): 8 s on 16 vCPUs (AMD EPYC).", "HSE06 single point, 3 runs (cell with vacuum): from 24 s (20 atoms, 4 k-points) to 38 s (30 atoms, 2 k-points) on 16 vCPUs (Intel Xeon), summing to 91 s.", "Together these used 3.2 vCPU-hours.", "These runs were for 3 cuts of its faces together."]}}